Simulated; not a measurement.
{"material": "PbHfO₃/Na₀.₅Ag₀.₅TaO₃ on La₀.₅Y₀.₅ScO₃(001)", "family": "junctions of perovskite oxides", "design": {"substrate": "La0.5Y0.5ScO3", "face": "001", "first": "PbHfO3", "second": "Na0.5Ag0.5TaO3"}, "junction": "PbHfO₃/Na₀.₅Ag₀.₅TaO₃ on La₀.₅Y₀.₅ScO₃(001)", "structure": "perovskite", "substrate": "La₀.₅Y₀.₅ScO₃", "face": "(001)", "method": {"program": "dft", "version": "0.2.0 for most permittivities and relaxations of superlattices", "settings": "PAW at 520 eV. Each layer is relaxed in r²SCAN as a strained bulk crystal. Its band edges are those of a dielectric-dependent hybrid, which is PBE0 with its share of exact exchange set once to the inverse of the layer's electronic permittivity in r²SCAN. r²SCAN adds the shifts from a finer k-mesh and from spin–orbit coupling. The potentials at the atoms of an r²SCAN superlattice line up the two layers, whose middles are held while the interfaces relax, and the barriers are the mean of its two interfaces'."}, "check_against_measurements": {"summary": "The barrier for holes was compared with five measured junctions (Schafranek et al., 2011; Treske et al., 2015; Baniecki et al., 2017; Kim et al., 2019; Hoffmann et al., 2026), which are too few for a verdict. Two of the five are photoemission values that their authors think 0.3 and 0.4 eV too small, and two more junctions were left out since laboratories disagree. Its mean error was 0.58 eV in a value, more than the measured values' mean size of 0.34 eV, and 0.43 eV in a change between two junctions, which beats predicting no change (0.73 eV) only through one of the five. Two barriers calculated as 1.1 eV were measured as 0.16 and 0.30 eV, and one calculated as −0.54 eV as 0.15 eV. HSE06, which hadn't been chosen beforehand, did better on the same five, with 0.37 eV in a value and 0.16 eV in a change. The barrier for electrons did worse than predicting no change, with a mean error of 1.2 eV on six junctions, whose values were derived from valence offsets and gaps, or from tunnelling fits that their authors call underestimates (Kim et al., 2017 and 2019; Cho et al., 2021). Alloys and the gaps are unchecked.", "properties": {"barrier for holes": {"bar": "missed, with too few cases, an error in a change of 0.43 eV, against a bar of 0.35 and 0.73 for predicting no change, and an error in a value of 0.58 eV, against a bar of 0.17", "least_change_taken_as_resolved": "0.75 eV"}}, "failed": {"barrier for electrons": "an error in a change of 0.83 eV, against a bar of 0.13 and 0.27 for predicting no change"}}, "warnings": "An alloy is one small ordered cell, the interfaces are undoped, and the atoms don't vibrate. Whether a layer could be grown, or would relax its strain, separate or take another structure, is untested. Each bulk layer keeps a centre of inversion, so a ferroelectric is calculated unpolarised. The superlattice's free planes can polarise. In five junctions with a titanate, barring their moves in the plane changed the r²SCAN line-up by up to 0.05 eV. Relaxed in the DFT code's r²SCAN, eleven alloys' lattice constants lay from 0.1% below to 0.8% above the interpolated ones, so an alloy's strains can be out by that much. Two B cations in equal amounts are in rock-salt order, whose gap may be far from a random alloy's. The layers share an AO plane at one interface and a BO₂ plane at the other, and the barriers are the mean of the two. Those planes leave no charge even where the cations' valences differ, so any electron gas is left out.", "definitions": "The barrier for electrons is the second layer's conduction edge less the first's, and that for holes is the first's valence edge less the second's. Of the four methods, the last is the result, and the only one that the check against measurements speaks of. The substrate only sets the lattice in the plane. Strain is positive under tension, against a lattice that in an alloy is interpolated linearly between calculated ones.", "barriers_from_the_first_layer_into_the_second_eV": {"r²SCAN": {"electrons": -0.454, "holes": 0.12}, "HSE06": {"electrons": -0.276, "holes": 0.414}, "dielectric-dependent hybrid": {"electrons": -0.228, "holes": 0.423}, "that hybrid with spin–orbit coupling": {"electrons": 0.059, "holes": 0.403}}, "calculated_alignment": "between straddling and staggered, as one barrier is under 0.1 eV", "layers": [{"material": "PbHfO₃", "is_an_ordered_model_of_an_alloy": false, "strains_along_the_cell_vectors_in_the_plane_percent": [-2.77, -2.77], "principal_strains_in_the_plane_percent": [-2.77, -2.77], "strain_along_the_growth_percent": 2.71, "mean_bonds_A": {"Hf–O": 2.073}, "mean_B_O_B_angles_degrees": {"in the plane": 154.4, "across the plane": 170.1}, "electronic_permittivity_r2scan": 5.85, "share_of_exact_exchange": 0.171, "orbitals_of_the_edges_r2scan": {"valence": {"O 2p": 0.754, "Pb 6s": 0.239}, "conduction": {"O 2s": 0.148, "O 2p": 0.049, "Hf 5s": 0.01, "Hf 5d": 0.044, "Pb 6p": 0.746}}, "gap_eV": {"r²SCAN": 2.714, "HSE06": 3.252, "dielectric-dependent hybrid": 3.397, "that hybrid with spin–orbit coupling": 3.059}, "structure_before_relaxing_A": {"symbols": ["O", "O", "O", "O", "O", "O", "O", "O", "O", "O", "O", "O", "Hf", "Hf", "Hf", "Hf", "Pb", "Pb", "Pb", "Pb"], "cell": [[5.653, 0.0, 0.0], [0.0, 5.653, 0.0], [0.0, 0.0, 8.36171]], "positions": [[1.271925, 1.554575, -0.209049], [4.098425, 1.271925, 0.209049], [1.554575, 4.381075, -0.209049], [4.381075, 4.098425, 0.209049], [0.282642, 0.0, 2.090427], [2.543858, 2.8265, 2.090427], [1.554575, 1.271925, 4.389904], [4.381075, 1.554575, 3.971806], [1.271925, 4.098425, 4.389904], [4.098425, 4.381075, 3.971806], [-0.282642, 0.0, 6.271282], [3.109142, 2.8265, 6.271282], [0.0, 0.0, 0.0], [2.8265, 2.8265, 0.0], [0.0, 0.0, 4.180855], [2.8265, 2.8265, 4.180855], [2.8265, 0.0, 2.090427], [0.0, 2.8265, 2.090427], [2.8265, 0.0, 6.271282], [0.0, 2.8265, 6.271282]]}, "structure_after_relaxing_A": {"symbols": ["O", "O", "O", "O", "O", "O", "O", "O", "O", "O", "O", "O", "Hf", "Hf", "Hf", "Hf", "Pb", "Pb", "Pb", "Pb"], "cell": [[5.653, 0.0, 0.0], [0.0, 5.653, 0.0], [0.0, -0.048288, 8.444592]], "positions": [[1.098659, 1.679027, 8.348622], [3.925159, 1.099185, 0.095971], [1.727841, 4.505527, 8.348622], [4.554341, 3.925685, 0.095971], [0.182634, -0.012072, 2.111148], [2.643866, 2.814428, 2.111148], [1.727841, 1.075041, 4.318267], [4.554341, 1.703171, 4.126325], [1.098659, 3.901541, 4.318267], [3.925159, 4.529671, 4.126325], [5.470366, -0.036216, 6.333444], [3.009134, 2.790284, 6.333444], [0.0, -0.0, -0.0], [2.8265, 2.8265, 0.0], [0.0, -0.024144, 4.222296], [2.8265, 2.802356, 4.222296], [2.769809, -0.012072, 2.111148], [0.056691, 2.814428, 2.111148], [2.883191, -0.036216, 6.333444], [-0.056691, 2.790284, 6.333444]]}}, {"material": "Na₀.₅Ag₀.₅TaO₃", "is_an_ordered_model_of_an_alloy": true, "strains_along_the_cell_vectors_in_the_plane_percent": [2.37, 2.37], "principal_strains_in_the_plane_percent": [2.37, 2.37], "strain_along_the_growth_percent": -0.74, "mean_bonds_A": {"Ta–O": 2.0}, "mean_B_O_B_angles_degrees": {"in the plane": 165.7, "across the plane": 158.7}, "electronic_permittivity_r2scan": 5.31, "share_of_exact_exchange": 0.188, "orbitals_of_the_edges_r2scan": {"valence": {"O 2p": 0.712, "Ag 4d": 0.286}, "conduction": {"Ta 5d": 0.999}}, "gap_eV": {"r²SCAN": 2.38, "HSE06": 3.389, "dielectric-dependent hybrid": 3.592, "that hybrid with spin–orbit coupling": 3.521}, "structure_before_relaxing_A": {"symbols": ["O", "O", "O", "O", "O", "O", "O", "O", "O", "O", "O", "O", "Ta", "Ta", "Ta", "Ta", "Na", "Ag", "Na", "Ag"], "cell": [[5.653, 0.0, 0.0], [0.0, 5.653, 0.0], [0.0, 0.0, 7.7009]], "positions": [[1.271925, 1.554575, -0.192505], [4.098425, 1.271925, 0.192505], [1.554575, 4.381075, -0.192505], [4.381075, 4.098425, 0.192505], [0.282676, 0.0, 1.925225], [2.543824, 2.8265, 1.925225], [1.271925, 1.554575, 4.042955], [4.098425, 1.271925, 3.657945], [1.554575, 4.381075, 4.042955], [4.381075, 4.098425, 3.657945], [-0.282676, 0.0, 5.775675], [3.109176, 2.8265, 5.775675], [0.0, 0.0, 0.0], [2.8265, 2.8265, 0.0], [0.0, 0.0, 3.85045], [2.8265, 2.8265, 3.85045], [2.8265, 0.0, 1.925225], [0.0, 2.8265, 1.925225], [2.8265, 0.0, 5.775675], [0.0, 2.8265, 5.775675]]}, "structure_after_relaxing_A": {"symbols": ["O", "O", "O", "O", "O", "O", "O", "O", "O", "O", "O", "O", "Ta", "Ta", "Ta", "Ta", "Na", "Ag", "Na", "Ag"], "cell": [[5.653, 0.0, 0.0], [0.0, 5.653, 0.0], [0.0, 0.0, 7.752286]], "positions": [[1.431054, 1.396985, 7.503357], [4.219663, 1.394753, 0.248086], [1.433337, 4.258247, 7.5042], [4.221946, 4.256015, 0.248929], [0.360695, 0.001179, 1.938071], [2.458019, 2.826081, 1.938071], [1.431054, 1.396985, 4.125072], [4.219663, 1.394753, 3.628057], [1.433337, 4.258247, 4.124228], [4.221946, 4.256015, 3.627214], [5.292305, -0.001179, 5.814214], [3.194981, 2.826919, 5.814214], [-0.0, 0.0, 0.0], [2.8265, 2.8265, 0.0], [-0.0, 0.0, 3.876143], [2.8265, 2.8265, 3.876143], [2.856273, -0.001357, 1.938071], [-0.029766, 2.826111, 1.938071], [2.796727, 0.001357, 5.814214], [0.029766, 2.826889, 5.814214]]}}], "superlattice": {"thicknesses_A": {"Na₀.₅Ag₀.₅TaO₃": 21.3, "PbHfO₃": 27.4}, "atoms_held": [1, 3, 6, 8, 11, 14, 17, 20, 23, 26, 29, 31, 34, 36, 39, 42, 45, 48, 51, 53, 56, 59, 63, 66, 70, 73, 76, 79, 82, 85, 89, 92, 95, 98, 102, 105, 108, 111, 115, 118], "structure_before_relaxing_A": {"symbols": ["O", "O", "O", "O", "O", "O", "O", "O", "O", "O", "O", "O", "O", "O", "O", "O", "O", "O", "O", "O", "O", "O", "O", "O", "O", "O", "O", "O", "O", "O", "O", "O", "O", "Ta", "Ta", "Ta", "Ta", "Ta", "Ta", "Ta", "Ta", "Ta", "Ta", "Ta", "Na", "Na", "Na", "Ag", "Ag", "Ag", "Na", "Na", "Ag", "Ag", "Ag", "O", "O", "O", "O", "O", "O", "O", "O", "O", "O", "O", "O", "O", "O", "O", "O", "O", "O", "O", "O", "O", "O", "O", "O", "O", "O", "O", "O", "O", "O", "O", "O", "O", "O", "O", "O", "O", "O", "O", "Hf", "Hf", "Hf", "Hf", "Hf", "Hf", "Hf", "Hf", "Hf", "Hf", "Hf", "Hf", "Hf", "Pb", "Pb", "Pb", "Pb", "Pb", "Pb", "Pb", "Pb", "Pb", "Pb", "Pb", "Pb", "Pb"], "cell": [[5.653, 0.0, 0.0], [0.0, 5.653, 0.0], [0.0, -0.156936, 48.76371]], "positions": [[1.431054, 1.240049, 48.514782], [1.431054, 1.396985, 7.503357], [1.431054, 1.396985, 15.255643], [4.219663, 1.394753, 8.000372], [4.219663, 1.394753, 15.752658], [1.433337, 4.101311, 48.515625], [1.433337, 4.258247, 7.5042], [1.433337, 4.258247, 15.256486], [4.221946, 4.256015, 8.001215], [4.221946, 4.256015, 15.753501], [0.360695, 0.001179, 1.938071], [0.360695, 0.001179, 9.690357], [0.360695, 0.001179, 17.442643], [2.458019, 2.826081, 1.938071], [2.458019, 2.826081, 9.690357], [2.458019, 2.826081, 17.442643], [1.431054, 1.396985, 4.125072], [1.431054, 1.396985, 11.877358], [1.431054, 1.396985, 19.629644], [4.219663, 1.394753, 3.628057], [4.219663, 1.394753, 11.380343], [4.219663, 1.394753, 19.132629], [1.433337, 4.258247, 4.124228], [1.433337, 4.258247, 11.876514], [1.433337, 4.258247, 19.6288], [4.221946, 4.256015, 3.627214], [4.221946, 4.256015, 11.3795], [4.221946, 4.256015, 19.131786], [5.292305, -0.001179, 5.814214], [5.292305, -0.001179, 13.5665], [3.194981, 2.826919, 5.814214], [3.194981, 2.826919, 13.5665], [3.194981, 2.826919, 21.318786], [-0.0, -0.0, 0.0], [-0.0, -0.0, 7.752286], [-0.0, -0.0, 15.504572], [2.8265, 2.8265, 7.752286], [2.8265, 2.8265, 15.504572], [-0.0, -0.0, 3.876143], [-0.0, -0.0, 11.628429], [-0.0, -0.0, 19.380715], [2.8265, 2.8265, 3.876143], [2.8265, 2.8265, 11.628429], [2.8265, 2.8265, 19.380715], [2.856273, -0.001357, 1.938071], [2.856273, -0.001357, 9.690357], [2.856273, -0.001357, 17.442643], [5.623234, 2.826111, 1.938071], [5.623234, 2.826111, 9.690357], [5.623234, 2.826111, 17.442643], [2.796727, 0.001357, 5.814214], [2.796727, 0.001357, 13.5665], [0.029766, 2.826889, 5.814214], [0.029766, 2.826889, 13.5665], [0.029766, 2.826889, 21.318786], [1.098659, 1.715243, 23.333964], [1.098659, 1.666955, 31.778556], [1.098659, 1.618667, 40.223148], [3.925159, 1.087113, 23.525905], [3.925159, 1.038825, 31.970497], [3.925159, 0.990537, 40.415089], [3.925159, 1.099185, 0.095971], [1.727841, 4.541743, 23.333964], [1.727841, 4.493455, 31.778556], [1.727841, 4.445167, 40.223148], [4.554341, 3.913613, 23.525905], [4.554341, 3.865325, 31.970497], [4.554341, 3.817037, 40.415089], [4.554341, 3.925685, 0.095971], [0.182634, -0.024144, 25.541082], [0.182634, -0.072432, 33.985674], [0.182634, -0.12072, 42.430266], [2.643866, 2.802356, 25.541082], [2.643866, 2.754068, 33.985674], [2.643866, 2.70578, 42.430266], [1.727841, 1.062969, 27.748201], [1.727841, 1.014681, 36.192793], [1.727841, 0.966393, 44.637385], [4.554341, 1.691099, 27.556259], [4.554341, 1.642811, 36.000851], [4.554341, 1.594523, 44.445443], [1.098659, 3.889469, 27.748201], [1.098659, 3.841181, 36.192793], [1.098659, 3.792893, 44.637385], [3.925159, 4.517599, 27.556259], [3.925159, 4.469311, 36.000851], [3.925159, 4.421023, 44.445443], [5.470366, -0.0, 21.318786], [5.470366, -0.048288, 29.763378], [5.470366, -0.096576, 38.20797], [5.470366, -0.144864, 46.652562], [3.009134, 2.778212, 29.763378], [3.009134, 2.729924, 38.20797], [3.009134, 2.681636, 46.652562], [-0.0, -0.012072, 23.429934], [-0.0, -0.06036, 31.874526], [-0.0, -0.108648, 40.319118], [2.8265, 2.814428, 23.429934], [2.8265, 2.76614, 31.874526], [2.8265, 2.717852, 40.319118], [2.8265, 2.8265, -0.0], [-0.0, -0.036216, 27.65223], [-0.0, -0.084504, 36.096822], [-0.0, -0.132792, 44.541414], [2.8265, 2.790284, 27.65223], [2.8265, 2.741996, 36.096822], [2.8265, 2.693708, 44.541414], [2.769809, -0.024144, 25.541082], [2.769809, -0.072432, 33.985674], [2.769809, -0.12072, 42.430266], [0.056691, 2.802356, 25.541082], [0.056691, 2.754068, 33.985674], [0.056691, 2.70578, 42.430266], [2.883191, -0.0, 21.318786], [2.883191, -0.048288, 29.763378], [2.883191, -0.096576, 38.20797], [2.883191, -0.144864, 46.652562], [5.596309, 2.778212, 29.763378], [5.596309, 2.729924, 38.20797], [5.596309, 2.681636, 46.652562]]}, "structure_after_relaxing_A": {"symbols": ["O", "O", "O", "O", "O", "O", "O", "O", "O", "O", "O", "O", "O", "O", "O", "O", "O", "O", "O", "O", "O", "O", "O", "O", "O", "O", "O", "O", "O", "O", "O", "O", "O", "Ta", "Ta", "Ta", "Ta", "Ta", "Ta", "Ta", "Ta", "Ta", "Ta", "Ta", "Na", "Na", "Na", "Ag", "Ag", "Ag", "Na", "Na", "Ag", "Ag", "Ag", "O", "O", "O", "O", "O", "O", "O", "O", "O", "O", "O", "O", "O", "O", "O", "O", "O", "O", "O", "O", "O", "O", "O", "O", "O", "O", "O", "O", "O", "O", "O", "O", "O", "O", "O", "O", "O", "O", "O", "Hf", "Hf", "Hf", "Hf", "Hf", "Hf", "Hf", "Hf", "Hf", "Hf", "Hf", "Hf", "Hf", "Pb", "Pb", "Pb", "Pb", "Pb", "Pb", "Pb", "Pb", "Pb", "Pb", "Pb", "Pb", "Pb"], "cell": [[5.653, 0.0, 0.0], [0.0, 5.653, 0.0], [0.0, -0.156936, 48.76371]], "positions": [[1.269204, 1.32871, 48.40682], [1.431054, 1.396985, 7.503357], [1.526281, 1.283055, 15.265306], [4.219663, 1.394753, 8.000372], [4.335254, 1.498873, 15.752277], [1.574015, 4.263757, 48.511842], [1.433337, 4.258247, 7.5042], [1.332545, 4.149743, 15.251498], [4.221946, 4.256015, 8.001215], [4.096632, 4.360912, 15.741947], [0.333387, 0.096433, 1.919015], [0.360695, 0.001179, 9.690357], [0.328324, -0.065953, 17.435667], [2.469256, 2.740568, 1.975245], [2.458019, 2.826081, 9.690357], [2.480978, 2.725772, 17.432545], [1.349477, 1.489332, 4.167287], [1.431054, 1.396985, 11.877358], [1.379014, 1.390241, 19.597977], [4.16305, 1.348194, 3.670313], [4.219663, 1.394753, 11.380343], [4.182299, 1.345131, 19.189946], [1.524228, 4.369673, 4.082106], [1.433337, 4.258247, 11.876514], [1.405054, 4.222672, 19.560768], [4.298327, 4.213218, 3.589129], [4.221946, 4.256015, 11.3795], [4.191844, 4.232156, 19.110437], [5.293078, -0.047993, 5.811793], [5.292305, -0.001179, 13.5665], [3.189948, 2.817901, 5.816082], [3.194981, 2.826919, 13.5665], [3.11687, 2.803986, 21.323339], [0.034376, 0.00395, -0.002327], [0.0, 0.0, 7.752286], [0.015294, 0.126886, 15.498522], [2.8265, 2.8265, 7.752286], [2.827436, 2.952675, 15.505918], [-0.004006, 0.15516, 3.89243], [0.0, 0.0, 11.628429], [-0.021086, 0.087292, 19.375234], [2.842568, 2.980534, 3.864174], [2.8265, 2.8265, 11.628429], [2.811581, 2.934946, 19.380228], [2.824133, 0.129769, 1.993942], [2.856273, -0.001357, 9.690357], [2.831918, 0.195083, 17.398003], [5.673199, 2.859987, 1.921404], [5.623234, 2.826111, 9.690357], [5.627113, 2.909236, 17.438063], [2.800975, 0.127698, 5.814995], [2.796727, 0.001357, 13.5665], [0.027164, 2.893888, 5.825777], [0.029766, 2.826889, 13.5665], [-0.012768, 2.913336, 21.468611], [1.132672, 1.687552, 23.148454], [1.098659, 1.666955, 31.778556], [1.09705, 1.619569, 40.195376], [3.904004, 1.090886, 23.524416], [3.925159, 1.038825, 31.970497], [3.921561, 0.987054, 40.400672], [4.096536, 1.147231, 0.031231], [1.721901, 4.560518, 23.394623], [1.727841, 4.493455, 31.778556], [1.723612, 4.441931, 40.251581], [4.487924, 3.983787, 23.693474], [4.554341, 3.865325, 31.970497], [4.54653, 3.82453, 40.431397], [4.499039, 4.054072, 0.132261], [0.202361, 0.139085, 25.531978], [0.182634, -0.072432, 33.985674], [0.191055, -0.039723, 42.437137], [2.612656, 2.663107, 25.535638], [2.643866, 2.754068, 33.985674], [2.641732, 2.616252, 42.429894], [1.725699, 1.070401, 27.827673], [1.727841, 1.014681, 36.192793], [1.726479, 0.975801, 44.701585], [4.559743, 1.69588, 27.578055], [4.554341, 1.642811, 36.000851], [4.572635, 1.599371, 44.471581], [1.106592, 3.896097, 27.684481], [1.098659, 3.841181, 36.192793], [1.1101, 3.795582, 44.617342], [3.952716, 4.496367, 27.521616], [3.925159, 4.469311, 36.000851], [3.94421, 4.415358, 44.379352], [5.386033, -0.15095, 21.320704], [5.477339, -0.089653, 29.76022], [5.470366, -0.096576, 38.20797], [5.449897, -0.265243, 46.672969], [3.011156, 2.823883, 29.761775], [3.009134, 2.729924, 38.20797], [3.07525, 2.737989, 46.628503], [-0.016959, -0.003367, 23.42336], [0.0, -0.06036, 31.874526], [0.000428, -0.107308, 40.322065], [2.828313, 2.843864, 23.432925], [2.8265, 2.76614, 31.874526], [2.825867, 2.71784, 40.319738], [2.846079, 2.826096, -0.025905], [0.008528, -0.029607, 27.646048], [0.0, -0.084504, 36.096822], [0.000507, -0.129433, 44.55124], [2.825611, 2.786701, 27.648713], [2.8265, 2.741996, 36.096822], [2.844322, 2.699191, 44.544067], [2.787018, 0.013354, 25.514677], [2.769809, -0.072432, 33.985674], [2.774341, -0.081888, 42.416408], [0.046825, 2.760292, 25.577248], [0.056691, 2.754068, 33.985674], [0.061706, 2.677556, 42.440082], [2.811556, 0.142863, 21.479534], [2.886556, -0.069798, 29.768873], [2.883191, -0.096576, 38.20797], [2.858254, -0.129759, 46.674618], [5.599534, 2.799437, 29.757323], [5.596309, 2.729924, 38.20797], [5.626739, 2.749478, 46.619034]]}}, "run_times": ["r²SCAN relaxation of a strained layer in the DFT code, 4 runs (20 atoms): 36 to 113 s each on 16 vCPUs (AMD EPYC, Intel Xeon).", "r²SCAN bands and permittivity of a strained layer in the DFT code, 2 runs (20 atoms): 99 to 216 s each on 16 vCPUs (AMD EPYC).", "r²SCAN, HSE06, dielectric-dependent hybrid and spin–orbit levels of a strained layer in the DFT code, 2 runs (20 atoms): 110 to 483 s each on 16 vCPUs (AMD EPYC, Intel Xeon).", "r²SCAN relaxation of the superlattice (120 atoms): 460 s on 16 vCPUs (AMD EPYC)."]}